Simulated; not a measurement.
{"material": "A free film of monoclinic (P2₁/c) Hf0.5Zr0.5O2 with (-111) faces, 5 layers of cations thick, at its crystal's own lattice, with 5 × (H2O taken up) on each face of the cell", "series": ["A free film of monoclinic (P2₁/c) Hf0.5Zr0.5O2 with (-111) faces, 5 layers of cations thick, at its crystal's own lattice, with both faces ended alike. What changes is the ending.", "A free film of a compound in the phase monoclinic (P2₁/c) with (-111) faces, 5 layers of cations thick, at its crystal's own lattice, with 5 × (H2O taken up) on each face of the cell. What changes is the compound.", "A free film of monoclinic (P2₁/c) Hf0.5Zr0.5O2 with (-111) faces, 5 layers of cations thick, at its crystal's own lattice, with n × (H2O taken up) on each face of the cell. What changes is the number n.", "A free film of Hf0.5Zr0.5O2 with faces that come from the fluorite cube's {111}, 5 layers of cations thick, at its crystal's own lattice, with 5 × (H2O taken up) on each face of the cell. What changes is the phase and its face."], "method": "Plane-wave PAW DFT in VASP 6.6.1, with static nuclei and a 600 eV cutoff, on a neutral periodic film of Zr10Hf10O50H20 with 14 Å of vacuum and a dipole correction. It was cut from the crystal's r²SCAN+rVV10 structure (indexed on a cell of 5.107, 5.209 and 5.268 Å at 90.0°, 99.2° and 90.0°), with a face of 6.726 × 7.295 Å at 63.6°. Hf and Zr fill alternate planes, which cross the film. Energies are on a 1×2 k-mesh that is shifted off Γ. Levels are on a 2×2 one with Γ, which can miss a band's edge, and so are HSE06's energies, as differences from r²SCAN+rVV10's. One-shot HSE06 is HSE06's energy and levels on r²SCAN+rVV10's orbitals, without self-consistency. There is no vibrational energy, substrate or electrode. The learned potential PET-MAD, with an electrostatic term of ours, relaxed 1698 arrangements of a face on 1 cut of the crystal, with the inside held, and then 48 whole films. It also relaxed 9 starts made from the forms that like films take at another thickness or strain, in a smaller cell or in a like compound, or from its own with Hf and Zr exchanged. This film comes from such a start. With steps from PET-MAD, r²SCAN+rVV10 relaxed 8 structures, and this is the lowest that keeps the phase. The others ended +0.02, +0.04, +0.06, +0.07, +0.12, +0.14 and +0.17 eV from it. No larger cell was searched, and no other phase unless this film or a like one fell into it. Every atom was free, with no symmetry. The other functionals' values are single points on that structure and on its crystal's. By our own marks, a film keeps its phase if at most a twentieth of its middle layers' bonds break, as few are new, and as vectors they lie within 0.42 Å of the crystal's on average. A bond that moves by over 1.2 Å counts as broken.", "known_errors": ["r²SCAN+rVV10's adsorption energies of water, with no vibrations, against 10 heats measured on oxides' powders: 39% off on average (our mark is 25%), and 10 are too large in size; the changes between them are 59% off (mark 50%), and 26 of 33 go the right way. This missed our marks.", "r²SCAN+rVV10's adsorption energies of water and ammonia, with no vibrations, against 6 from thermal desorption off single faces of TiO2 and MgO: 24% off on average (our mark is 25%), and 5 are too large in size; the changes between them are 40% off (mark 50%), and 6 of 6 go the right way. This met our marks.", "r²SCAN+rVV10's surface energies with water, against 7 measured on powders: 62% off on average (our mark is 25%), and 0 are too large in size; the changes between them are 92% off (mark 50%), and 13 of 17 go the right way. This missed our marks.", "The crystals' ionisation energies in HSE06, one-shot or self-consistent, against 9 from photoemission on oxides and GaN: 7% off on average (our mark is 10%), and 3 are too large in size; the changes between them are 71% off (mark 50%), and 24 of 27 go the right way. This missed our marks.", "A search with twice the effort, from another seed, found a lower form, by over 0.02 J/m², in 3 of 34 films with an ending or moved ions that keep their phase. The largest gain was 0.09 J/m², or 8% of their mean surface energy.", "The records give the forms so found, but a film with no such start may have missed as much.", "With hydrogen on the faces, the levels depend on which of several nearly tied arrangements is lowest. In 33 of our first 94 watered films with several forms, those within 0.1 eV of each other differed by over 0.5 eV in the vacuum's step, and by up to 1.9 eV, or 30% of an ionisation energy.", "In PBEsol, Quantum ESPRESSO's energies for each area differ from VASP's by 1.1% on average, in 82 of our bare films.", "On average over the 306 of our bare Hf0.5Zr0.5O2 films that had both, one-shot HSE06 differs from self-consistent HSE06 by 0.2% in the energy for each area, +0.05 eV (+0.6%) in the ionisation energy and +0.13 eV (+2.4%) in the gap."], "doubts": ["Some of these results are doubtful; see the notes after them."], "thickness_at_the_crystal's_density_nm": 1.57, "r²SCAN+rVV10_phase": "Of the 50 bonds that its middle has as cut, it has broken 0, and it has made 0 new. As vectors they lie 0.03 Å from the crystal's. The coordination there is 6.7. So it keeps its phase.", "energies": {"about": "The film's energy over that of its crystal and the gases, for the area of its two faces, so it's their mean. The cell takes up 10 H2O, as free molecules at 0 K.", "surface_energy_J_per_m2": {"r²SCAN+rVV10": -0.701, "r²SCAN": -0.685, "PBEsol": -0.816, "LDA": -1.267, "one-shot HSE06": -0.516}, "the_compound's_usual_phase": "monoclinic (P2₁/c)", "the_film's_energy_over_that_phase's_crystal_and_the_gases_meV_per_cation": {"r²SCAN+rVV10": -192.3, "r²SCAN": -188.1, "PBEsol": -224.0, "LDA": -347.6, "one-shot HSE06": -141.6}, "coverage": "11.37 × (H2O taken up) per nm²", "energy_of_the_change_from_the_bare_film_eV": {"for": "each (H2O taken up)", "r²SCAN+rVV10": -1.169, "r²SCAN": -1.033, "PBEsol": -1.066, "LDA": -1.432, "one-shot HSE06": -0.877, "methods_agree_on_the_sign": "yes"}}, "r²SCAN+rVV10_stress": {"about": "The film's stress beyond its crystal's, as the mean of its two faces. It's positive where a face would shrink, and x is along the cell's first axis.", "surface_stress_N_per_m": {"xx": 1.26, "yy": 0.97, "xy": 0.25}}, "levels_eV": {"the_top's_vacuum_over_the_bottom's": {"r²SCAN+rVV10": -0.19, "r²SCAN": -0.19, "PBEsol": -0.18, "LDA": -0.19}, "about_the_edges": "Against the vacuum beside each face. The film's own edges are its last filled and first empty levels, wherever in the film they lie. The crystal's edges are those of the bulk, placed by the mean potential at the middle layers' cations, so they leave out surface states and confinement.", "the_film's_own_edges": {"r²SCAN+rVV10": {"top": {"ionisation_energy": 5.65, "electron_affinity": 1.32}, "bottom": {"ionisation_energy": 5.84, "electron_affinity": 1.51}, "gap": 4.33}, "one-shot HSE06": {"top": {"ionisation_energy": 6.38, "electron_affinity": 0.87}, "bottom": {"ionisation_energy": 6.57, "electron_affinity": 1.06}, "gap": 5.51}}, "the_crystal's_edges": {"r²SCAN+rVV10": {"top": {"ionisation_energy": 5.66, "electron_affinity": 1.39}, "bottom": {"ionisation_energy": 5.85, "electron_affinity": 1.58}, "gap": 4.27}, "one-shot HSE06": {"top": {"ionisation_energy": 6.39, "electron_affinity": 0.95}, "bottom": {"ionisation_energy": 6.58, "electron_affinity": 1.13}, "gap": 5.44}}, "change_in_the_crystal's_ionisation_energy_from_the_bare_film_as_the_faces'_mean": {"r²SCAN+rVV10": -1.46, "one-shot HSE06": -1.46, "methods_agree_on_the_sign": "yes"}}, "r²SCAN+rVV10_structure": {"about": "Coordinations are Hoppe's effective ones, with their weighted bond lengths. An anion's charge is Bader's, with its hydrogens'. A face's anions are those down to 1.2 Å under its outer layer of cations.", "space_group_within_0.05_A": "P1", "its_cut_leaves_two_like_faces": true, "the_crystal": {"coordination": 6.7, "bond_A": 2.134, "bader_charge_e": 2.67, "anions": ["4 O on 3 cations at 2.09 Å, -1.31 e", "4 O on 4 cations at 2.20 Å, -1.36 e"]}, "layers_of_cations_from_the_top": {"coordination": [6.7, 6.7, 6.7, 6.7, 6.7], "bond_A": [2.141, 2.132, 2.134, 2.133, 2.144], "bader_charge_e": [2.67, 2.66, 2.67, 2.66, 2.67]}, "spacings_between_them_A": [3.146, 3.156, 3.156, 3.146], "their_changes_from_the_crystal's_percent": [0.0, 0.3, 0.3, 0.0], "each_face's_anions_and_any_foreign_ones_inside": {"top": ["4 O on 3 cations at 2.12 Å, -1.31 e", "2 O on 4 cations at 2.18 Å, -1.35 e", "1 OH on 1 cation at 2.17 Å, -0.68 e", "1 OH on 2 cations at 2.22 Å, -0.69 e", "2 OH2 on 0 cations, -0.00 e", "2 OH2 on 1 cation at 2.31 Å, -0.01 e"], "bottom": ["4 O on 3 cations at 2.12 Å, -1.31 e", "2 O on 4 cations at 2.18 Å, -1.35 e", "1 OH on 1 cation at 2.19 Å, -0.70 e", "1 OH on 2 cations at 2.20 Å, -0.69 e", "2 OH2 on 0 cations, -0.01 e", "2 OH2 on 1 cation at 2.33 Å, -0.00 e"]}, "cell_A": [[6.726, 0.0, 0.0], [3.239, 6.537, 0.0], [0.0, 0.0, 35.8]], "fractional_positions": {"H": "0.2083 0.4141 0.8039; 0.8620 0.4656 0.7708; 0.2710 0.3080 0.7643; 0.0920 0.6306 0.7552; 0.6022 0.0924 0.7546; 0.5454 0.6862 0.7452; 0.7461 0.3769 0.7440; 0.4371 0.9343 0.7382; 0.1951 0.7689 0.7381; 0.8848 0.0653 0.7215; 0.8565 0.7603 0.2634; 0.4531 0.1065 0.2571; 0.9467 0.4591 0.2540; 0.1964 0.1664 0.2484; 0.5274 0.3524 0.2471; 0.3300 0.8059 0.2457; 0.8534 0.3043 0.2424; 0.1199 0.7812 0.2332; 0.7640 0.0377 0.2294; 0.7922 0.8804 0.1961", "O": "0.1479 0.4190 0.7794; 0.7151 0.4837 0.7632; 0.4635 0.1420 0.7413; 0.0612 0.7451 0.7376; 0.4232 0.8057 0.7314; 0.8038 0.1998 0.7105; 0.1475 0.3532 0.6934; 0.7050 0.8706 0.6854; 0.4086 0.5166 0.6814; 0.1265 0.8939 0.6699; 0.7956 0.5340 0.6528; 0.3540 0.0685 0.6475; 0.7123 0.1889 0.6385; 0.0938 0.6003 0.6195; 0.4546 0.7197 0.6093; 0.0114 0.2428 0.6022; 0.6966 0.8884 0.5893; 0.4191 0.2654 0.5782; 0.0977 0.9139 0.5660; 0.6593 0.4383 0.5607; 0.0180 0.5556 0.5497; 0.3990 0.9605 0.5307; 0.7571 0.0877 0.5208; 0.3138 0.6121 0.5148; 0.0002 0.2571 0.5021; 0.7236 0.6322 0.4898; 0.4019 0.2822 0.4776; 0.9643 0.8044 0.4724; 0.3182 0.9271 0.4619; 0.7014 0.3304 0.4426; 0.0625 0.4535 0.4324; 0.6170 0.9803 0.4266; 0.3052 0.6243 0.4140; 0.0271 0.0005 0.4027; 0.7053 0.6511 0.3902; 0.2667 0.1727 0.3837; 0.6241 0.2889 0.3727; 0.0083 0.6969 0.3543; 0.3645 0.8270 0.3463; 0.9211 0.3548 0.3387; 0.6033 0.9934 0.3222; 0.3200 0.3693 0.3124; 0.0176 0.0170 0.3041; 0.5643 0.5478 0.3006; 0.9233 0.6609 0.2834; 0.3367 0.0600 0.2609; 0.6401 0.2212 0.2554; 0.2622 0.7123 0.2469; 0.9713 0.3447 0.2370; 0.8573 0.8958 0.2190", "Hf": "0.5027 0.2065 0.6834; 0.4796 0.7555 0.6685; 0.8157 0.5791 0.5940; 0.7708 0.1306 0.5828; 0.1161 0.9473 0.5062; 0.0770 0.4968 0.4938; 0.4228 0.3144 0.4174; 0.3791 0.8660 0.4065; 0.7169 0.6866 0.3312; 0.6876 0.2358 0.3157", "Zr": "0.0315 0.6567 0.6757; 0.0012 0.2062 0.6618; 0.3401 0.0271 0.5862; 0.2970 0.5776 0.5749; 0.6428 0.3949 0.4986; 0.6016 0.9451 0.4867; 0.9485 0.7615 0.4103; 0.9030 0.3120 0.3983; 0.2435 0.1322 0.3237; 0.2132 0.6831 0.3105"}}, "notes_on_the_results": {"doubts": ["Some of its molecules are on no cation, and can turn at little cost, so its levels and the vacuum's step are those of just one of many nearly tied arrangements."]}, "run_times": ["a crystal's r²SCAN+rVV10 relaxation in VASP, with steps from PET-MAD (12 atoms): 255 s on 16 vCPUs (AMD EPYC).", "a search of the faces with the learned potential PET-MAD, 5 runs (60 to 90 atoms): 226 to 1,477 s each on 16 vCPUs (AMD EPYC, Intel Xeon).", "a film's r²SCAN+rVV10 relaxation in VASP, with steps from PET-MAD (60 atoms): 659 s on 16 vCPUs (AMD EPYC).", "a film's r²SCAN+rVV10 relaxation in VASP, with steps from PET-MAD, 8 runs (90 atoms): 643 to 1,929 s each on 32 vCPUs (AMD EPYC, Intel Xeon).", "relaxations with the learned potential PET-MAD, 4 runs (60 to 90 atoms): 37 to 113 s each on 8 vCPUs (AMD EPYC, Intel Xeon).", "a film's single points in VASP, in r²SCAN+rVV10, r²SCAN, PBEsol and the LDA, with Bader's charges by critic2 (90 atoms): 1,356 s on 32 vCPUs (Intel Xeon).", "a film's one-shot HSE06 single point in VASP, after one in r²SCAN+rVV10 (90 atoms): 1,126 s on 32 vCPUs (AMD EPYC).", "a crystal's single points in VASP, in r²SCAN+rVV10, r²SCAN, PBEsol and the LDA, with Bader's charges by critic2 (12 atoms): 233 s on 8 vCPUs (AMD EPYC).", "a crystal's one-shot HSE06 single point in VASP, after one in r²SCAN+rVV10, 2 runs (12 atoms): 210 to 269 s each on 8 vCPUs (AMD EPYC).", "a crystal's single points in VASP, in r²SCAN+rVV10, r²SCAN, PBEsol and the LDA, with Bader's charges by critic2 (12 atoms): 322 s on 16 vCPUs (AMD EPYC).", "a film's single points in VASP, in r²SCAN+rVV10, r²SCAN, PBEsol and the LDA, with Bader's charges by critic2 (60 atoms): 1,228 s on 16 vCPUs (AMD EPYC).", "a film's one-shot HSE06 single point in VASP, after one in r²SCAN+rVV10 (60 atoms): 1,235 s on 16 vCPUs (Intel Xeon).", "a molecule's r²SCAN+rVV10 relaxation in VASP, and its single points in the other functionals (3 atoms): 457 s on 16 vCPUs (AMD EPYC)."]}